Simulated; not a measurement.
{"formula": "Ca4Ta2O9", "space_group": "P-3c1", "property": "dielectric response", "method": {"name": "r²SCAN perturbation theory, at 0 K", "program": "dft", "known_error": "In our tests against measurements, in r²SCAN, electronic permittivities under 5, in transition metals' compounds, were typically 10% off (4 crystals), and static ones under 20 were 4% off (85, mostly measured at room temperature)."}, "notes": ["The indices and the reflectance, at normal incidence, hold well below the gap and above the vibrations, and the polarisability is by Clausius and Mossotti's relation. A single permittivity is a mean over directions, and the single index and the reflectance follow from the mean electronic permittivity. The principal indices are listed lowest first, and the birefringence is their spread.", "Tensors have x along a and y in the plane of a and b, and a Born tensor is that of the atom at its site's listed position, with a row for each direction of the field. An element's sites are numbered in the structure's order.", "The listed frequencies are harmonic, at Γ and transverse, with each degenerate set given once. Stability away from Γ wasn't calculated.", "The values leave out spin–orbit coupling.", "The remaining notes are on the crystal's structure and ground state.", "In a wide-gap oxide of Ti, V, Nb, Ta, Mo or W, the gap in r²SCAN is typically 0 to 15% below the measured edge of absorption, by our tests."], "caution": "The crystal's structure or ground state is in some doubt; see the notes after the results.", "values": {"static_permittivity": 12.5, "electronic_permittivity": 3.63, "ionic_permittivity": 8.91, "refractive_index": 1.91, "principal_refractive_indices": [1.885, 1.916, 1.916], "birefringence": 0.032, "reflectance_below_the_gap": 0.097, "electronic_polarisability_Å3_per_formula_unit": 22.5, "static_permittivity_tensor": [[11.8, 0, 0], [0, 11.8, 0], [0, 0, 13.9]], "electronic_permittivity_tensor": [[3.67, 0, 0], [0, 3.67, 0], [0, 0, 3.55]], "born_charges_e": [{"site": "Ca1", "mean": 2.73, "tensor": [[2.7, 0.05, 0], [-0.05, 2.7, 0], [0, 0, 2.8]]}, {"site": "Ca2", "mean": 2.38, "tensor": [[2.7, -0.02, 0], [0.02, 2.7, 0], [0, 0, 1.75]]}, {"site": "Ta", "mean": 5.16, "tensor": [[5.08, 0.08, 0], [-0.08, 5.08, 0], [0, 0, 5.33]]}, {"site": "O1", "mean": -2.3, "tensor": [[-2.83, 0, 0], [0, -1.59, 0.27], [0, 0.21, -2.49]]}, {"site": "O2", "mean": -2.27, "tensor": [[-1.76, 0.55, 0.44], [0.58, -3.01, -0.7], [0.55, -0.87, -2.05]]}], "infrared_active_frequencies_cm-1": [69, 140, 171, 190, 230, 246, 262, 279, 285, 300, 329, 356, 379, 380, 394, 452, 533, 545, 591, 596, 736], "permittivity_that_each_adds": [0.01, 0.61, 0.88, 0.03, 0.01, 1.67, 1.29, 0.15, 0.13, 0.01, 0.13, 0.31, 0.61, 1.56, 0.0, 0.51, 0.0, 0.27, 0.18, 0.5, 0.03], "other_optical_frequencies_cm-1": [67, 91, 109, 154, 162, 176, 182, 197, 202, 215, 240, 242, 248, 260, 273, 283, 284, 287, 295, 326, 329, 339, 377, 384, 436, 444, 449, 454, 532, 594, 599, 624, 627, 650, 766, 774, 776], "highest_polar_longitudinal_frequency_cm-1": 764}, "measured": ["Measured on Ca4Ta2O9 (phase not stated): static permittivity 22 (ceramic, at microwave frequency).", "Measured on Ca4Ta2O9 (phase not stated): static permittivity 22 (ceramic, microwave frequency)."], "structure": {"cell": {"a": 5.624, "c": 14.736}, "sites": [["Ca", "4d", "1/3", "2/3", 0.0245], ["Ca", "4d", "1/3", "2/3", 0.3051], ["Ta", "4c", 0, 0, 0.1464], ["O", "6f", 0.2617, 0, 0.25], ["O", "12g", 0.0403, 0.3233, 0.911]], "relaxed_in": "r²SCAN", "starting_structure": "a calculated one from the Materials Project"}, "ground_state": {"method": "r²SCAN", "program": "dft", "energy_above_hull_meV_per_atom": 16, "magnetic_order": "none"}, "notes_on_the_results": {"notes": ["Of the 8.91 that the ions add to the mean permittivity, 1.67 comes from the vibration at 246 cm⁻¹ (kinetic energy 64% Ca and 31% O), 1.56 from that at 380 cm⁻¹ (87% O) and 1.29 from that at 262 cm⁻¹ (51% Ca and 39% O). The lowest vibration that adds 0.1 or more is at 140 cm⁻¹ (62% Ca, 23% Ta and 15% O), and adds 0.61. The polar vibrations' mean frequency, weighted by what each adds and taken over inverse squares, is 255 cm⁻¹.", "The lowest optical vibration's kinetic energy is 60% Ta, 22% O and 19% Ca, and the highest one's 98% O.", "The structure's symmetry forbids piezoelectricity.", "The remaining notes are on the crystal's structure and ground state.", "The crystal lies 16 meV per atom above another structure of this formula, one from the Materials Project in space group P2_1/c."]}, "run_times": {"this_property": ["r²SCAN DFPT Γ-point phonons, permittivity and Born charges with their ground state (30 atoms, 36 k-points, further k-points of its own for the field's response): 6 s on one H100 GPU."]}}